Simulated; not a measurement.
{"formula": "Y6Zn23P", "space_group": "Fm-3m", "property": "relaxed structure and formation energy", "method": {"name": "r²SCAN", "program": "dft", "known_error": "On alloys and other crystals with few anions or none in our tests, it missed measured formation enthalpies by 0.05 eV per atom and volumes by 1.5% on average. Its competing phases and elements may have used any of our builds. Put on one zero, their energies agreed within 0.13 meV per atom in nine of ten, but about one magnetic run in fifty ended in another state."}, "notes": ["A learned potential took the relaxation's first steps, and DFT finished it. No distortion of lower symmetry was looked for, except any that an order of spins or orbitals brings, so the crystal may be unstable against one.", "The hull is built from a list of measured and predicted phases of these elements, in the same method. Most of those were relaxed by a learned potential and then loosely by DFT, which in a few left the potential's cell as it was.", "In our tests the cohesive energies of 22 transition metals missed by 0.4 eV per atom on average, and a compound carries its elements' errors in proportion.", "The states at the Fermi level are averaged over about 0.1 eV.", "A label such as Zn1 counts that element's sites, in the structure's order.", "The formation energy is relative to hcp Y (ferromagnetic in r²SCAN, unlike the real metal; the moments lower that metal by about 40 meV per Y atom), hcp Zn and black P (measured enthalpies usually start from red P or else from white P, which lies higher).", "Our list of phases has no other structure of this formula, so none was compared."], "values": {"formation_energy_eV_per_atom": -0.46, "energy_above_hull_meV_per_atom": 0, "cohesive_energy_eV_per_atom": 2.53, "band_gap_eV": 0.0, "states_at_fermi_level_per_eV_per_atom": 0.32, "unenhanced_sommerfeld_coefficient_mJ_per_K2_per_mol_of_atoms": 0.75, "density_g_per_cm3": 6.78, "volume_Å3_per_atom": 16.89, "magnetic_order": "none", "dimensions_of_bonding": 3, "is_polar": false, "nearest_neighbours_Å": {"Zn–Zn": 2.59, "Y–P": 2.7}, "neighbours": {"Y": "1 P at 2.70 Å and 12 Zn (4 at 3.03, 4 at 3.13 and 4 at 3.20 Å)", "Zn1": "8 Zn at 2.75 Å [cube]", "Zn2": "8 Zn (4 at 2.59 and 4 at 2.74 Å) and 4 Y at 3.20 Å [icosahedron]", "Zn3": "10 Zn (7 at 2.69 to 2.75 and 3 at 3.17 Å) and 3 Y at 3.03 Å", "Zn4": "9 Zn (3 at 2.59, 3 at 2.69 and 3 at 2.78 Å) and 3 Y at 3.13 Å [icosahedron]", "P": "6 Y at 2.70 Å [PY₆ octahedron]"}, "shortest_distances_of_other_pairs_Å": {"Y–Y": 3.82}, "lowest_mixture_of_other_formulas": [{"formula": "YZn5", "space_group": "P6/mmm", "share_of_atoms": 0.7, "formation_energy_eV_per_atom": -0.345, "structure_is_from": "the Materials Project"}, {"formula": "Y3Zn11", "space_group": "Immm", "share_of_atoms": 0.233, "formation_energy_eV_per_atom": -0.381, "structure_is_from": "the Materials Project"}, {"formula": "YP", "space_group": "Fm-3m", "share_of_atoms": 0.067, "formation_energy_eV_per_atom": -1.872, "structure_is_from": "the Materials Project"}], "energy_above_that_mixture_meV_per_atom": -5}, "structure": {"cell": {"a": 12.655}, "sites": [["Y", "24e", 0.2864, 0, 0], ["Zn", "4a", 0, 0, 0], ["Zn", "24d", 0, 0.25, 0.25], ["Zn", "32f", 0.1254, 0.1254, 0.1254], ["Zn", "32f", 0.3276, 0.3276, 0.3276], ["P", "4b", 0.5, 0.5, 0.5]], "relaxed_in": "r²SCAN", "before_relaxation": {"source": "a guess, made by putting other elements into another crystal's structure, and relaxing or resizing it with learned potentials", "space_group": "Fm-3m", "cell": {"a": 12.656}, "sites": [["Y", "24e", 0.2863, 0, 0], ["Zn", "4a", 0, 0, 0], ["Zn", "24d", 0, 0.25, 0.25], ["Zn", "32f", 0.1253, 0.1253, 0.1253], ["Zn", "32f", 0.3278, 0.3278, 0.3278], ["P", "4b", 0.5, 0.5, 0.5]]}}, "notes_on_the_results": {"notes": ["The relaxed crystal is itself among the listed phases, one built by analogy with a form of Ce₆Mg₂₃P.", "No lower state came from starting with parallel or opposed spins."]}, "run_times": {"relaxation_and_ground_state": ["The learned potential PET-MAD, first guess at the structure, which DFT may not use (30 atoms): 13 s on 4 vCPUs (AMD EPYC).", "r²SCAN single point, 2 runs (30 atoms): 13 s (4×4×4 k-mesh, light settings) and 23 s (3×3×3 k-mesh, spin-polarised) on 4 vCPUs (AMD EPYC).", "r²SCAN single point, 9 runs: from 6 s (30 atoms, 6×6×6 k-mesh) to 28 s (60 atoms, 32 k-points, spin-polarised, light settings) on 16 vCPUs (AMD EPYC), summing to 2.4 min.", "r²SCAN relaxation (30 atoms, 5×5×5 k-mesh, 3 steps): 13 s on 16 vCPUs (AMD EPYC).", "r²SCAN single point with band energies (30 atoms, 5×5×5 k-mesh, bands at 32 k-points): 10 s on 16 vCPUs (AMD EPYC).", "Together these used 48 vCPU-minutes."]}}